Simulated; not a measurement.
{"formula": "CoIr3", "space_group": "P4/mmm", "property": "electric field gradients and quadrupole couplings", "method": {"name": "r²SCAN", "program": "dft", "known_error": "These runs use the DFT code's usual PAW data, as the ground state did."}, "notes": ["The gradients are for atoms at rest. Vzz is the tensor's principal value of largest size. A coupling is the size of eQVzz/h, for the isotope's tabulated quadrupole moment Q (Stone, IAEA, INDC(NDS)-0833, 2021). A site's number counts its element's sites in the structure's order.", "Spin–orbit coupling is left out, which can move the gradients at and beside Ir. In our tests it moved some heavy elements' by next to nothing, and Bi's in Bi₂Se₃ by over half.", "The gradients are those of the magnetic state, whose order, uneven filling of the orbitals or slight distortion can give a site a gradient or an asymmetry that the structure's symmetry forbids. Where it makes a site's atoms differ, the largest is given. An NQR line leaves out the hyperfine field of that order, which would split it.", "The remaining notes are on the crystal's structure and ground state.", "r²SCAN puts the magnetic metals Cr, Fe and Co too low in energy beside many of their compounds, so one that has been made can seem unstable, most of all where that element is among its competing phases.", "r²SCAN can give a metal moments that are too large, or that the real one lacks, and can choose the wrong order."], "caution": "Some of these results are doubtful; see the notes after them.", "structure": {"cell": {"a": 2.698, "c": 7.382}, "sites": [["Co", "1a", 0, 0, 0], ["Ir", "1b", 0, 0, 0.5], ["Ir", "2h", 0.5, 0.5, 0.2401]], "relaxed_in": "r²SCAN", "starting_structure": "a calculated one from the Alexandria database"}, "values": {"sites": {"Co": {"Vzz_1e21_V_per_m2": -0.66, "asymmetry": 0.0, "isotope": "59Co", "quadrupole_coupling_size_MHz": 6.69, "highest_NQR_line_MHz": 1.43}, "Ir1": {"Vzz_1e21_V_per_m2": -1.46, "asymmetry": 0.0, "Vzz_axis": "along c", "isotope": "191Ir", "quadrupole_coupling_size_MHz": 28.9, "highest_NQR_line_MHz": 14.4}, "Ir2": {"Vzz_1e21_V_per_m2": 6.29, "asymmetry": 0.0, "Vzz_axis": "along c", "isotope": "191Ir", "quadrupole_coupling_size_MHz": 124, "highest_NQR_line_MHz": 62.1}}}, "ground_state": {"method": "r²SCAN", "program": "dft", "energy_above_hull_meV_per_atom": 30, "magnetic_order": "ferromagnetic"}, "notes_on_the_results": {"notes": ["At Ir1, a coarser mesh of k-points changes the gradient by 11%.", "By Löwdin's projections in the DFT code, Ir1's d orbitals hold 7.85 electrons, and dxy + dx²−y² − (dxz + dyz)/2 − dz² is −0.02, with z along the axis of Vzz; Ir2's d orbitals hold 7.93 electrons, and dxy + dx²−y² − (dxz + dyz)/2 − dz² is −0.03, with z along the axis of Vzz. These counts move charge from anions to cations, so they compare only between sites with like neighbours, and to about 0.03 electron. A positive imbalance makes Vzz more positive, but uneven p orbitals, which aren't counted, often outweigh it.", "The gradient at Ir1 and Ir2 is less sure than the known error says.", "At Co, a coarser mesh of k-points may change the gradient by up to a quarter, or by 0.04 × 10²¹ V/m² where it is small.", "The remaining notes are on the crystal's structure and ground state.", "Another structure of this formula, one built by analogy with a form of NiIr₃, in space group I4/mmm, lies 27 meV per atom below the crystal."]}, "run_times": {"this_property": ["r²SCAN single point with electric field gradients (4 atoms, 18,502 k-points, spin-polarised): 74 s on 16 vCPUs (Intel Xeon).", "r²SCAN single point with electric field gradients on a coarser k-mesh as a check (4 atoms, 7,056 k-points, spin-polarised): 1.7 min on 4 vCPUs (Intel Xeon).", "r²SCAN single point (4 atoms, 4,624 k-points, spin-polarised): 75 s on 4 vCPUs (AMD EPYC).", "Together these used 31 vCPU-minutes."]}}